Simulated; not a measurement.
{"formula": "NaBiCdO4", "space_group": "Imma", "property": "Bader charges", "method": {"name": "r²SCAN, with Bader's analysis of the density", "program": "our DFT code", "known_error": "In our tests on over 100 crystals, our DFT code's and VASP's mean charges of an element differed by 0.01 e in the median, and by about 0.3 e at most, in perchlorates, where our DFT code's match a calculation with all the electrons."}, "notes": ["A Bader charge is not an oxidation state: in a salt it's usually smaller, and in an alloy it also counts how the atoms share the space.", "Our own script averages the atoms' charges, and gives any maximum of the density on a bond between two like atoms of a non-metal or metalloid to those atoms.", "The values leave out spin–orbit coupling.", "The remaining notes are on the crystal's structure and ground state.", "The gap of an oxide of Zn, Cd, In or tetravalent Sn in r²SCAN is often half the real one."], "values": {"mean_charges_e": {"Na": 0.89, "Bi": 2.52, "Cd": 1.3, "O": -1.18}, "mean_basin_volumes_Å3": {"Na": 9.6, "Bi": 13.2, "Cd": 15.4, "O": 16.7}}, "structure": {"cell": {"a": 6.602, "b": 6.674, "c": 9.599}, "sites": [["Na", "4e", 0, 0.25, 0.6106], ["Bi", "4c", 0.25, 0.25, 0.25], ["Cd", "4a", 0, 0, 0], ["O", "8h", 0, 0.036, 0.248], ["O", "8i", 0.2324, 0.25, 0.0366]], "relaxed_in": "r²SCAN", "starting_structure": "a calculated one from the Alexandria database"}, "ground_state": {"method": "r²SCAN", "program": "our DFT code", "energy_above_hull_meV_per_atom": 16, "magnetic_order": "none"}, "run_times": {"this_property": ["Our DFT code, r²SCAN single point with Bader charges (14 atoms, 200 k-points): 25 s on 4 vCPUs (Intel Xeon)."]}}